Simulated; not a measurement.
{"formula": "EuCoO3", "space_group": "Pnma", "property": "a calculation that gave no result", "of": {"calculation": "a calculation of field gradients", "settings": {"element": "Co", "spin_orbit": false}}, "method": {"name": "a calculation of field gradients, for the crystal as relaxed in r²SCAN+U (U = 2.3 eV on Co)", "program": "dft"}, "notes": ["The remaining notes are on the crystal's structure and ground state.", "r²SCAN puts Eu's filled 4f levels too high, which narrows the gap of a compound of divalent Eu or closes it, and its volume can be 5% too small. It also binds trivalent Eu too weakly, by about 0.6 eV for each Eu atom beyond its usual error, in our test against measurement.", "Beside the open 4f shell of trivalent Ce, Eu or Yb, the gap in r²SCAN+U usually opens at the 4f levels, and was 4 to 8 times too narrow in our tests on five oxides.", "r²SCAN+U can choose the wrong magnetic order, or give one to a crystal that really has none."], "caution": "The crystal's structure or ground state is in some doubt; see the notes after the results.", "structure": {"cell": {"a": 5.31, "b": 7.557, "c": 5.286}, "sites": [["Eu", "4c", 0.0386, 0.25, 0.4958], ["Co", "4a", 0, 0, 0], ["O", "4c", -0.012, 0.25, 0.93], ["O", "8d", 0.2012, 0.5354, 0.7007]], "relaxed_in": "r²SCAN+U (U = 2.3 eV on Co)", "starting_structure": "a calculated one from the Open Quantum Materials Database"}, "ground_state": {"method": "r²SCAN+U", "program": "dft", "energy_above_hull_meV_per_atom": 5, "magnetic_order": "ferromagnetic"}, "notes_on_the_results": {"notes": ["The electrons settled in another state when they were calculated again.", "The remaining notes are on the crystal's structure and ground state.", "Its Eu has a moment of about 6 μB, which marks it as trivalent, or nearly so. The real trivalent ion has no moment in its ground state, since its orbital moment, which is left out here, cancels its spin. r²SCAN+U also puts its one empty majority-spin 4f level at or just above the Fermi level, which closes any real gap or makes it far too narrow."]}, "run_times": {"this_calculation": ["r²SCAN+U single point with electric field gradients, 3 runs (20 atoms, 200 k-points, spin-polarised): 67 to 88 s each on 16 vCPUs, summing to 3.9 min."]}}